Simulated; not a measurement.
{"formula": "Y2Co", "space_group": "C2/m", "property": "magnetic ground state among collinear orders", "method": {"name": "r²SCAN", "program": "dft", "known_error": "On metals of V to Ni other than oxides and halides in our tests, it told rightly whether a magnet has a net moment or is an antiferromagnet in 82 of 96, made strong magnets' net moments 14% too large on average, and gave moments to 13 of 22 that have no magnetic order. Its competing phases and elements may have used any of our builds. Put on one zero, their energies agreed within 0.13 meV per atom in nine of ten, but about one magnetic run in fifty ended in another state."}, "notes": ["The moments are spins alone, and a site's is that within a sphere whose radius is about 0.4 of its atom's shortest bond.", "A label such as Y1 counts that element's sites, in the structure's order.", "r²SCAN puts the magnetic metals Cr, Fe and Co too low in energy beside many of their compounds, so one that has been made can seem unstable, most of all where that element is among its competing phases.", "Plain r²SCAN's moments in the antiferromagnetic metals that we tested were about right where the measured ones are large, but 1 to 2 μB too high where those are about 2 μB or less. Plain r²SCAN also gives moments, small or large, to many metals that have no magnetic order."], "caution": "Some of these results are doubtful; see the notes after them.", "structure": {"cell": {"a": 13.696, "b": 3.534, "c": 6.722, "beta": 110.27}, "sites": [["Y", "4i", 0.0228, 0, 0.256], ["Y", "4i", 0.2783, 0, 0.2452], ["Co", "4i", 0.3879, 0, 0.9566]], "relaxed_in": "r²SCAN", "starting_structure": "a calculated one from the Alexandria database"}, "values": {"magnetic_order": "antiferromagnetic", "kind_of_order_is_decided_in_this_method": false, "net_moment_μB_per_formula_unit": 0.0, "site_moments_μB": {"Y1": [0.12, -0.12], "Y2": [0.13, -0.13], "Co": [1.23, -1.23]}, "list_of_orders": [{"order": "parallel spins", "energy_meV_per_magnetic_atom": 0}, {"order": "the ground state's order (spins opposed in none of the Co–Co pairs at 2.94 Å, all at 4.46 Å and all at 6.18 Å)", "energy_meV_per_magnetic_atom": 12.7}, {"order": "spins opposed in none of the Co–Co pairs at 2.94 Å, none at 4.46 Å and half at 6.18 Å", "energy_meV_per_magnetic_atom": 13.5}, {"order": "spins opposed in none of the Co–Co pairs at 2.94 Å, all at 4.46 Å and none at 6.18 Å", "energy_meV_per_magnetic_atom": 16.8}, {"order": "spins opposed in all of the Co–Co pairs at 2.94 Å, all at 4.46 Å and none at 6.18 Å", "energy_meV_per_magnetic_atom": 39}]}, "ground_state": {"method": "r²SCAN", "program": "dft", "energy_above_hull_meV_per_atom": 72}, "notes_on_the_results": {"notes": ["By their coarse meshes of k-points, the list's energies can be several meV off.", "Another structure of this formula, one from Alexandria in space group C2/m too but with its atoms arranged differently, lies 47 meV per atom below the crystal.", "The magnetic order is undecided, since the lowest states are too close to rank with confidence. One of them has a net moment of 0.4 μB per formula unit, and the values are for another. Spins are parallel out to 3.53 Å, and opposed in all of the Co–Co pairs at 4.39 Å and in none at 4.59 Å. The spins form (100) layers 2.9 to 3.5 Å apart, two up and two down.", "This is the lowest state found from 19 collinear starts. The list's distances and energies, per Co, are from rougher runs with fewer k-points, on the structure relaxed from parallel spins. With the two compared states relaxed and with the full k-points, this state lies 0.8 meV per Co below parallel spins. The list leaves out further states, from +35 up.", "This order ends lower than in the list, after a relaxation that strains the crystal by up to 1.7%."]}}